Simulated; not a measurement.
{"material": "amorphous Ge₂₀Sb₁₁Te₆₉", "family": "selector and phase-change alloys", "design": {"base": "Te", "second": "Ge", "second_percent": 20, "third": "Sb", "third_percent": 11, "fourth": null, "fourth_percent": 0}, "nominal_atomic_percent": {"Ge": 20.0, "Sb": 11.0, "Te": 69.0}, "method": "One cell of this glass, which learned potentials quenched from the melt and DFT then relaxed. One cell's values scatter about the glass's. The melts were cooled under a load, which was chosen to bring six trial glasses near their measured densities. So fast a quench leaves more disorder than a real glass has, and the composition may really crystallise or unmix. VASP then calculated the cells in r²SCAN+rVV10 at one k-point, without spin. A cell counts as relaxed if no force is over 0.15 eV/Å. A learned potential proposes how the ions follow a strain or a field, and directions in which it slides are pinned. That can leave one cell's modulus a fifth too high. The moduli are Voigt's averages, an upper bound. Neighbours are counted within 0.4 Å of the sum of their covalent radii but not across four-membered rings, and their means are over the atoms. The mean bond length averages each kind of bond's median. The formation energy is from the elements' crystals and molecules, whose runs had their own cutoff and k-meshes, with no correction. The electrons' responses are plain r²SCAN's. The spectrum is of independent electrons on a finer mesh, with the empty bands raised by HSE06's shift. Tauc's line is fitted where α is 100,000 to 400,000 per cm. The index is at 1550 nm, from that spectrum alone. The index leaves out the defects' absorption, below the Tauc gap or under 0.25 eV in r²SCAN. A nearly gapless cell's index can be a fifth from the others'.", "check_against_measurements": {"summary": "Against measurements on chalcogenide films and glasses, this method's mean error, and its root-mean-square error in a change, were: density 3% low and 4% (32 cases, and 1 with no value); Young's modulus 14% low and 20% (32 cases); index 7% high and 11% (18 cases); dielectric constant κ 4% high and 24% (8 cases, and 2 with no value); Tauc gap 22% low and 29% (27 cases). Over amorphous materials of all sorts, they were 1% high and 2% for 50 bond lengths, and 1% high and 13% for 53 coordination numbers. Between like materials the Tauc gap did no better than predicting no change. There were too few cases to judge dielectric constant κ. No formation energy or thermal conductivity was compared.", "properties": {"density": {"bar": "met", "least_change_taken_as_resolved": "10%"}, "Young's modulus": {"bar": "missed, with an error in a change of 20%, against a bar of 13% and 44% for predicting no change", "least_change_taken_as_resolved": "22%"}, "refractive index": {"bar": "missed, with an error in a change of 11%, against a bar of 3.5% and 22% for predicting no change", "least_change_taken_as_resolved": "13%"}, "mean bond length": {"bar": "missed, with an error in a change of 2.7% among films, against a bar of 2% and 22% for predicting no change", "least_change_taken_as_resolved": "4%"}, "mean coordination number": {"bar": "missed, with an error in a change of 13% (15% among films), against a bar of 10% and 69% for predicting no change", "least_change_taken_as_resolved": "17%"}}, "failed": {"Tauc gap, between like materials": "an error in a change of 29%, against a bar of 9% and 24% for predicting no change"}}, "atoms_in_the_cell": {"Ge": 20, "Sb": 10, "Te": 68}, "density_g_per_cm3": 5.621, "youngs_modulus_gpa": 21.644, "mean_coordination": 2.592, "mean_bond_length_angstrom": 2.757, "formation_energy_ev_per_atom": 0.046, "refractive_index": 4.965, "tauc_gap_ev": 0.616, "bulk_modulus_gpa": 16.859, "shear_modulus_gpa": 8.415, "hse06_gap_between_levels_at_gamma_ev": 0.829, "failures": ["It gave no response to a field. The electrons didn't reach self-consistency."], "structure_from_the_learned_potential": {"cubic_cell_side_angstrom": 14.843, "positions_angstrom": {"Ge": [[4.964, 4.291, 9.433], [10.513, 6.968, 13.432], [2.11, 10.441, 12.415], [8.165, 11.633, 11.03], [2.392, 11.759, 9.042], [14.824, 13.463, 12.502], [4.596, 0.001, 1.199], [9.127, 9.387, 4.213], [2.53, 6.422, 2.341], [10.037, 6.547, 2.323], [6.109, 13.256, 12.24], [4.096, 7.521, 11.324], [3.629, 13.761, 12.477], [1.549, 4.896, 11.024], [8.372, 13.623, 0.514], [0.589, 8.56, 6.004], [0.21, 9.056, 3.588], [13.91, 1.928, 3.973], [12.881, 0.548, 0.826], [13.587, 2.807, 11.897]], "Sb": [[11.491, 12.868, 8.707], [10.126, 0.606, 11.76], [14.457, 7.935, 12.031], [9.863, 2.482, 5.122], [9.541, 9.309, 8.041], [6.353, 6.635, 3.261], [7.056, 12.348, 6.687], [3.369, 11.77, 5.248], [13.131, 14.285, 4.723], [12.64, 3.416, 8.191]], "Te": [[0.839, 2.679, 2.204], [9.943, 11.397, 6.169], [4.019, 4.49, 11.861], [2.11, 8.126, 13.56], [11.63, 5.569, 0.468], [8.461, 4.59, 3.102], [14.756, 5.032, 13.096], [11.507, 6.926, 10.968], [14.84, 10.743, 10.976], [2.052, 14.192, 10.46], [4.115, 8.465, 1.776], [4.269, 13.279, 7.529], [3.326, 1.175, 13.909], [10.616, 4.728, 6.658], [12.73, 14.635, 10.677], [2.141, 10.43, 2.519], [11.355, 7.77, 4.254], [11.431, 2.027, 13.926], [13.47, 9.032, 14.488], [13.964, 12.052, 7.415], [8.272, 5.769, 13.168], [10.878, 10.581, 10.382], [13.389, 9.26, 7.484], [11.455, 0.712, 6.744], [9.808, 13.005, 13.181], [7.284, 14.541, 4.92], [3.571, 2.776, 7.841], [8.513, 14.09, 9.125], [7.443, 3.633, 9.783], [5.985, 2.047, 2.079], [0.615, 0.033, 6.646], [11.249, 4.13, 10.802], [4.176, 10.592, 10.828], [5.943, 12.637, 0.458], [3.062, 4.796, 0.424], [7.524, 9.814, 13.073], [2.975, 14.324, 3.149], [0.005, 6.855, 2.249], [5.929, 11.124, 4.289], [10.862, 0.145, 2.751], [0.732, 2.837, 9.751], [12.808, 12.859, 14.747], [0.134, 2.761, 6.22], [7.416, 8.027, 5.802], [10.742, 9.502, 14.034], [8.125, 8.218, 1.587], [5.111, 6.693, 8.457], [0.456, 1.157, 13.65], [5.578, 5.966, 0.378], [9.656, 12.438, 2.43], [1.917, 7.122, 9.706], [5.958, 0.056, 10.007], [14.44, 12.677, 2.194], [3.316, 5.463, 4.607], [7.54, 7.734, 11.269], [2.928, 9.342, 6.785], [13.559, 6.153, 8.374], [3.082, 2.369, 3.799], [7.458, 1.576, 6.982], [0.648, 5.956, 6.246], [12.87, 10.417, 3.159], [2.248, 12.326, 14.214], [6.977, 10.026, 8.987], [6.893, 1.038, 12.679], [11.907, 3.292, 3.126], [8.276, 1.445, 0.587], [5.56, 3.318, 5.925], [7.866, 5.882, 7.948]]}}, "structure_relaxed_by_dft": {"cubic_cell_side_angstrom": 14.966, "positions_angstrom": {"Ge": [[5.014, 4.412, 9.569], [10.482, 6.927, 13.613], [2.149, 10.641, 12.516], [8.26, 11.624, 11.1], [2.504, 12.054, 9.107], [14.693, 13.579, 12.57], [4.764, 0.176, 1.313], [9.205, 9.488, 4.197], [2.553, 6.348, 2.388], [10.113, 6.617, 2.44], [6.158, 13.293, 12.406], [4.113, 7.697, 11.511], [3.722, 13.923, 12.827], [1.64, 5.066, 11.113], [8.465, 13.926, 0.418], [0.531, 8.645, 6.053], [0.215, 9.079, 3.6], [13.991, 1.795, 3.913], [12.771, 0.468, 0.531], [13.607, 2.9, 12.097]], "Sb": [[11.472, 12.928, 8.659], [9.758, 0.56, 11.513], [14.446, 8.046, 12.22], [9.93, 2.45, 5.257], [9.614, 9.35, 8.045], [6.426, 6.583, 3.366], [7.005, 12.406, 6.56], [3.255, 11.835, 5.132], [13.345, 14.264, 4.898], [12.903, 3.378, 8.208]], "Te": [[0.821, 2.802, 2.221], [9.966, 11.435, 6.161], [4.119, 4.761, 12.03], [2.056, 8.287, 13.634], [11.628, 5.576, 0.546], [8.629, 4.654, 3.364], [14.864, 5.192, 13.143], [11.559, 6.833, 11.183], [14.922, 11.22, 11.191], [2.606, 14.507, 10.54], [4.178, 8.336, 1.731], [4.257, 13.394, 7.382], [3.571, 1.234, 14.155], [10.872, 4.666, 6.728], [12.698, 14.61, 10.692], [2.214, 10.352, 2.493], [11.416, 7.887, 4.359], [11.617, 2.128, 13.819], [13.482, 9.105, 14.63], [14.08, 12.113, 7.502], [8.205, 5.788, 13.291], [10.941, 10.654, 10.385], [13.456, 9.388, 7.561], [11.629, 0.665, 6.796], [9.862, 13.245, 13.225], [7.439, 14.659, 4.901], [3.302, 3.048, 8.123], [8.548, 14.153, 9.222], [7.496, 3.647, 9.729], [6.233, 2.136, 2.235], [0.71, 0.082, 6.576], [11.405, 4.073, 10.869], [4.198, 10.756, 10.9], [6.042, 12.941, 0.517], [3.074, 4.676, 0.494], [7.566, 9.87, 13.23], [3.142, 14.579, 3.251], [0.008, 6.834, 2.306], [5.831, 11.205, 4.214], [11.078, 0.185, 2.651], [1.12, 2.811, 9.956], [12.921, 12.87, 14.752], [0.182, 2.771, 6.094], [7.39, 8.164, 5.766], [10.696, 9.504, 14.062], [8.123, 8.168, 1.61], [5.196, 6.763, 8.446], [0.463, 0.91, 0.215], [5.618, 5.842, 0.421], [9.866, 12.608, 2.17], [2.092, 7.206, 9.694], [5.683, 14.789, 10.015], [14.578, 12.709, 2.131], [3.327, 5.499, 4.702], [7.501, 7.802, 11.396], [2.839, 9.511, 6.86], [13.793, 6.106, 8.633], [3.615, 2.356, 4.18], [7.4, 1.566, 7.02], [0.62, 6.052, 6.426], [13.019, 10.524, 3.159], [2.199, 12.468, 14.368], [7.081, 10.02, 9.058], [6.845, 1.018, 12.473], [11.951, 3.174, 3.14], [8.34, 1.599, 0.406], [5.845, 3.581, 5.8], [7.834, 5.822, 7.668]]}}, "run_times": ["melt and quench on a learned NEP in LAMMPS, and an anneal on PET-MAD-S 1.6, 6 runs (98 to 102 atoms): 685 to 958 s each on 4 vCPUs (AMD EPYC, Intel Xeon).", "r²SCAN+rVV10 relaxation in VASP, 6 runs (98 to 102 atoms): 1,053 to 2,150 s each on 16 vCPUs (AMD EPYC, Intel Xeon).", "r²SCAN response to a field in VASP, with no result, 3 runs: 91 to 5,449 s each on 16 vCPUs (AMD EPYC, Intel Xeon).", "r²SCAN+rVV10 elastic constants in VASP, 6 runs (98 to 102 atoms): 870 to 1,681 s each on 16 vCPUs (AMD EPYC, Intel Xeon).", "HSE06 levels in VASP, 4 runs (98 to 102 atoms): 227 to 277 s each on 16 vCPUs (AMD EPYC, Intel Xeon).", "r²SCAN optical spectrum in VASP, 4 runs (98 to 102 atoms): 675 to 1,144 s each on 16 vCPUs (AMD EPYC, Intel Xeon).", "r²SCAN response to a field in VASP (102 atoms): 3,521 s on 16 vCPUs (AMD EPYC).", "r²SCAN+rVV10 force constants in VASP (102 atoms): 521 s on 16 vCPUs (Intel Xeon)."]}